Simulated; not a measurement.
{"stack_from_the_bottom_up": "Ta(110) | C54 TiSi2(001)", "subject": "The electrical resistance and the adhesion of a clean, sharp join of two conductors, as at the floor of a via in a chip's wiring.", "series": ["Sharp joins with Ta(110) (what changes is the other conductor, and with it the match of the lattices)", "Sharp joins with C54 TiSi2(001) (what changes is the other conductor, and with it the match of the lattices)"], "method": {"structure": "Plane-wave PAW r²SCAN in our DFT code, at 0 K, with a smooth cutoff centred on 450 eV and no spin–orbit coupling. The slab has 110 atoms and 78 Å², with vacuum beyond it and a dipole correction. Its crystals share one plane lattice, at which each bulk was relaxed along the normal. Each lead's outer planes keep that bulk's spacing, and the upper ones move as one block. The rest was relaxed with 10 k-points in the plane and 0.2 eV of Gaussian smearing, without spin.", "search": "The learned potentials PET-MAD-XS and PET-MAD proposed forms, in 360 relaxations and short anneals. Those varied each crystal's translation and twin, and the number of each lead's atoms at its face (by whole formula units), which come from or go to its bulk. 2 of 2 independent searches ended within 0.01 J/m² of PET-MAD's lowest. r²SCAN relaxed 4 forms, and the lowest that kept both leads' crystals whole is given. The faces, their terminations and orientation, and the repeat were chosen, and not searched. The interfaces were kept sharp, so mixing and reaction weren't tried.", "resistance": "Landauer transmission at zero bias between two semi-infinite perfect crystals, from plane-wave PAW DFT in our DFT code, in r²SCAN, PBEsol, LAK (the meta-GGA of Lebeda, Aschebrock and Kümmel) and PBEsol+SOC (with spin–orbit coupling), all on one structure. The junction's potential comes from a slab of 210 atoms, with about 15 Å or more of each crystal, k-points that span 38 Å or more, a Gaussian smearing of 0.1 eV and no search for lower electronic states. Each crystal's potential comes from a bulk run of its own. The plane waves fade out smoothly around 360 eV in r²SCAN, 330 eV in PBEsol, 570 eV in LAK and 330 eV in PBEsol+SOC. The conductance per area, G, is averaged over the electrons' energies at 300 K, with the atoms at rest, and is summed over 62 inequivalent k-points in r²SCAN, on a fixed mesh of 20×6. With G₁ and G₂ the perfect crystals' ballistic conductances, the specific resistance is 1/G − (1/G₁ + 1/G₂)/2, a formula that takes the arriving electrons' directions to be randomised. 1 fΩ m² is 10⁻¹⁵ Ω m².", "adhesion": "The work of adhesion parts two materials. A bare lead is left with a perfect, pure face, for which any atoms come from or go to its bulk. Each half keeps the stack's plane lattice, and was shaken and relaxed by r²SCAN, with no search for reconstructions. The energies are single points with 24 k-points and 0.15 eV of smearing, extrapolated to none, each with a search for lower electronic states, which tries other magnetic orders in r²SCAN only. PBEsol and RPBE use r²SCAN's structures, scaled evenly to their own mean volume of the two leads."}, "checks_and_errors": {"resistance": "This method missed its lab check. On sharp joins of 27 pairs of elemental metals, the main method differed from the resistances measured in cold, mostly sputtered multilayers by a factor of 1.8 on average, with 16 too high, and several off by over threefold. A magnet counted by a quarter of the sum of its two spins' resistances. Without the 4 pairs that mix most in those samples the mean factor was 1.6. Where two pairs' measurements differ by over 75%, it ordered them rightly 83% of the time. Through a layer of h-BN it was many orders of magnitude under the one measurement, whose transferred sheet may not have been in clean contact. We found no usable measurement for a conducting liner, a residue or a compound's join. As a second code, SIESTA with TBtrans repeated 88 of our smaller junctions in PBEsol, on the same structures and by the same formula. Of those, 53 had a liner or residue, and 81 were drawn at random. It gave no result on 2 more. It hadn't finished 2 more. Our DFT code's whole resistance differed from SIESTA's by a median 1.9%, and by at most 17%.", "adhesion": "Works of adhesion missed our lab check, on 12 similar pairs, nearly all with Cu. Clean cells at 0 K differed from the measurements, most of which were made hot, by 99% of their size on average (10 too high).", "our_tests_of_these_stacks": "In 12 stacks, longer leads with refined k-points moved the resistance by under 4%, but by 9% through graphene. In eight, denser k-points moved the work by under 1%. Relaxing 4 Å more of each lead moved the work by up to 3%, and the resistance by up to 4% in six joins and by 5, 9 and 21% through three crystalline films. In 12 joins drawn at random, a search of twice the effort from another seed found a form over 0.01 J/m² lower once, by 0.02 J/m². Another orientation can change both values far more. ", "limits": "A real join is often rough, mixed or contaminated. A small repeat has no widely spaced misfit dislocations, and fixes the crystals' orientation and strain."}, "layers_in_r²SCAN": {"lower Ta": {"crystal": "bcc", "surface_cells": 10, "principal_strains_in_the_plane_percent": [0.9, 0.0], "strain_along_the_normal_percent": -0.4}, "upper TiSi2": {"crystal": "C54", "axes_of_its_indices_A": [4.8, 8.2, 8.5], "surface_cells": 4, "principal_strains_in_the_plane_percent": [0.0, -0.9], "strain_along_the_normal_percent": 0.1, "least_angle_between_its_closest_rows_and_those_of_the_crystal_below_deg": 4}, "atoms_added_to_the_lower_and_the_upper_lead's_perfect_face": [0, 0]}, "resistance": {"by_method": {"r²SCAN": {"specific_resistance_fOhm_m2": 1.59, "conductance_per_fOhm_m2": 0.3557, "perfect_crystal's_ballistic_conductance_per_fOhm_m2": {"lower Ta": 1.71, "upper TiSi2": 0.536}, "percent_of_channels_reflected": {"lower Ta": 79.2, "upper TiSi2": 33.7}, "percent_that_must_reflect_for_want_of_a_channel_at_the_same_wavevector_of_this_cell": {"lower Ta": 69.0, "upper TiSi2": 0.0}, "change_in_the_resistance_on_every_other_k_point_percent": 5.0}, "PBEsol": {"specific_resistance_fOhm_m2": 1.56, "conductance_per_fOhm_m2": 0.3605, "perfect_crystal's_ballistic_conductance_per_fOhm_m2": {"lower Ta": 1.76, "upper TiSi2": 0.537}, "percent_of_channels_reflected": {"lower Ta": 79.5, "upper TiSi2": 32.8}, "percent_that_must_reflect_for_want_of_a_channel_at_the_same_wavevector_of_this_cell": {"lower Ta": 69.0, "upper TiSi2": 0.0}, "change_in_the_resistance_on_every_other_k_point_percent": 4.9}, "LAK": {"specific_resistance_fOhm_m2": 1.6, "conductance_per_fOhm_m2": 0.3526, "perfect_crystal's_ballistic_conductance_per_fOhm_m2": {"lower Ta": 1.62, "upper TiSi2": 0.539}, "percent_of_channels_reflected": {"lower Ta": 78.3, "upper TiSi2": 34.6}, "percent_that_must_reflect_for_want_of_a_channel_at_the_same_wavevector_of_this_cell": {"lower Ta": 67.0, "upper TiSi2": 0.0}, "change_in_the_resistance_on_every_other_k_point_percent": 3.7}, "PBEsol+SOC": {"specific_resistance_fOhm_m2": 1.57, "conductance_per_fOhm_m2": 0.3587, "perfect_crystal's_ballistic_conductance_per_fOhm_m2": {"lower Ta": 1.75, "upper TiSi2": 0.537}, "percent_of_channels_reflected": {"lower Ta": 79.5, "upper TiSi2": 33.2}, "percent_that_must_reflect_for_want_of_a_channel_at_the_same_wavevector_of_this_cell": {"lower Ta": 69.0, "upper TiSi2": 0.0}, "change_in_the_resistance_on_every_other_k_point_percent": 4.8}}, "range_across_methods_as_percent_of_their_mean": 2.7, "what_it_adds_to_a_via_of_10_by_10_nm_in_r²SCAN_ohm": 15.9, "specific_resistance_if_the_join_scattered_every_electron_at_random_from_r²SCAN's_leads_fOhm_m2": 1.22}, "adhesion": {"lower Ta | upper TiSi2": {"work_of_adhesion_J_m2": {"r²SCAN": 4.23, "PBEsol": 4.34, "RPBE": 3.63}, "work_functions_of_the_parted_faces_in_r²SCAN_eV": {"lower half": 4.83, "upper half": 3.7}}}, "with_copper_for_comparison": {"Ta(110) | Cu(111)": {"specific_resistance_fOhm_m2": {"r²SCAN": 0.887, "PBEsol": 0.807, "LAK": 1.02, "PBEsol+SOC": 0.823}, "work_of_adhesion_J_m2": {"r²SCAN": 3.51, "PBEsol": 3.65, "RPBE": 2.79}}, "Cu(111) | C54 TiSi2(001)": {"specific_resistance_fOhm_m2": {"r²SCAN": 1.87, "PBEsol": 1.87, "LAK": 1.88}, "work_of_adhesion_J_m2": {"r²SCAN": 2.52, "PBEsol": 2.77, "RPBE": 1.93}}}, "bonds_and_charges_in_r²SCAN": {"lower Ta | upper TiSi2": {"spacing_of_the_two_first_layers_A": 2.24, "their_ranges_of_heights_A": [0.07, 0.24], "pairs_of_the_two_materials": {"Ta-Si": {"shortest_A": 2.62, "within_3.07_A": {"per_nm2": 25.7, "mean_A": 2.72}}, "Ta-Ti": {"shortest_A": 2.76, "within_3.48_A": {"per_nm2": 12.8, "mean_A": 2.84}}}, "atoms_at_the_interface": {"lower Ta": {"Ta": {"atoms": 10, "mean_bader_charge_e": 0.17}}, "upper TiSi2": {"Ti": {"atoms": 4, "mean_bader_charge_e": 1.16}, "Si": {"atoms": 8, "mean_bader_charge_e": -0.79}}}}, "the leads' deeper relaxed planes": {"lower Ta": {"Ta": {"atoms": 20, "mean_bader_charge_e": 0.01}}, "upper TiSi2": {"Ti": {"atoms": 8, "mean_bader_charge_e": 1.25}, "Si": {"atoms": 16, "mean_bader_charge_e": -0.63}}}, "net_bader_charge_e_per_nm2": {"lower Ta": 2.3, "upper TiSi2": -2.3}}, "notes": ["r²SCAN found moments of up to 0.3 μB in the upper half, counting the slab's far faces. The other methods' single points lost them, so those moments may be an artefact of r²SCAN."], "structure": {"about": "The relaxed slab. Its first 20 atoms and its next 24 are perfect crystal, which the lower and the upper lead continue.", "cell_A": [[4.7156, 0.0, 0.0], [-0.0427, 16.5268, 0.0], [0.0, 0.0, 34.0]], "atoms_A": [["Ta", -0.026, 9.916, 8.827], ["Ta", 2.336, 8.263, 8.827], ["Ta", -0.017, 6.611, 8.827], ["Ta", 2.345, 4.958, 8.827], ["Ta", -0.009, 3.305, 8.827], ["Ta", 2.354, 1.653, 8.827], ["Ta", 0.0, 0.0, 8.827], ["Ta", 2.319, 14.874, 8.827], ["Ta", -0.034, 13.221, 8.827], ["Ta", 2.328, 11.569, 8.827], ["Ta", -0.021, 8.263, 6.5], ["Ta", 2.341, 6.611, 6.5], ["Ta", -0.013, 4.958, 6.5], ["Ta", 2.349, 3.305, 6.5], ["Ta", -0.004, 1.653, 6.5], ["Ta", 2.358, 0.0, 6.5], ["Ta", -0.038, 14.874, 6.5], ["Ta", 2.324, 13.221, 6.5], ["Ta", -0.03, 11.569, 6.5], ["Ta", 2.332, 9.916, 6.5], ["Ti", 2.336, 8.675, 24.494], ["Ti", -0.032, 12.807, 24.494], ["Ti", 2.357, 0.412, 24.494], ["Ti", -0.011, 4.544, 24.494], ["Si", 2.372, 5.94, 24.498], ["Si", 0.004, 10.071, 24.498], ["Si", 2.351, 14.203, 24.498], ["Si", 0.025, 1.808, 24.498], ["Si", 4.668, 7.279, 24.498], ["Si", 2.3, 11.411, 24.498], ["Si", 4.647, 15.542, 24.498], ["Si", 2.321, 3.147, 24.498], ["Ti", 1.163, 6.609, 26.634], ["Ti", 3.51, 10.741, 26.634], ["Ti", 1.141, 14.873, 26.634], ["Ti", 3.531, 2.478, 26.634], ["Si", 3.495, 5.213, 26.63], ["Si", 1.126, 9.345, 26.63], ["Si", 3.474, 13.477, 26.63], ["Si", 1.148, 1.082, 26.63], ["Si", 3.546, 8.006, 26.63], ["Si", 1.177, 12.137, 26.63], ["Si", 3.524, 16.269, 26.63], ["Si", 1.199, 3.874, 26.63], ["Ta", 4.461, 14.874, 15.779], ["Ta", 2.175, 13.173, 15.816], ["Ta", 4.602, 11.621, 15.8], ["Ta", 2.414, 9.865, 15.801], ["Ta", 0.127, 8.312, 15.817], ["Ta", 2.557, 6.61, 15.779], ["Ta", 0.127, 4.901, 15.838], ["Ta", 2.426, 3.349, 15.769], ["Ta", 4.637, 1.609, 15.769], ["Ta", 2.219, 0.057, 15.838], ["Ta", 4.623, 13.214, 13.465], ["Ta", 2.308, 11.573, 13.461], ["Ta", -0.006, 9.912, 13.461], ["Ta", 2.395, 8.271, 13.465], ["Ta", 0.056, 6.609, 13.449], ["Ta", 2.406, 4.954, 13.459], ["Ta", 0.014, 3.318, 13.451], ["Ta", 2.332, 1.64, 13.451], ["Ta", 4.655, 0.004, 13.459], ["Ta", 2.247, 14.876, 13.449], ["Ta", -0.03, 11.565, 11.147], ["Ta", 2.333, 9.92, 11.148], ["Ta", -0.012, 8.261, 11.138], ["Ta", 2.36, 6.614, 11.151], ["Ta", -0.001, 4.962, 11.133], ["Ta", 2.353, 3.302, 11.145], ["Ta", -0.007, 1.656, 11.145], ["Ta", 2.346, -0.004, 11.133], ["Ta", 4.659, 14.871, 11.151], ["Ta", 2.315, 13.223, 11.138], ["Ti", 3.511, 10.741, 18.177], ["Ti", 1.403, 14.87, 18.077], ["Ti", 3.53, 2.478, 18.146], ["Ti", 0.9, 6.611, 18.077], ["Si", 1.072, 9.402, 18.054], ["Si", 3.684, 13.413, 17.942], ["Si", 1.234, 1.157, 18.042], ["Si", 3.303, 5.151, 17.941], ["Si", 1.233, 12.078, 18.052], ["Si", 3.715, 16.331, 17.942], ["Si", 1.111, 3.797, 18.041], ["Si", 3.334, 8.069, 17.942], ["Ti", 1.152, 10.741, 20.244], ["Ti", 3.534, 14.872, 20.16], ["Ti", 1.173, 2.478, 20.233], ["Ti", 3.485, 6.61, 20.16], ["Si", 1.165, 8.018, 20.191], ["Si", 3.569, 12.172, 20.242], ["Si", 1.192, 16.288, 20.2], ["Si", 3.538, 3.899, 20.227], ["Si", 3.45, 9.309, 20.243], ["Si", 1.139, 13.463, 20.19], ["Si", 3.523, 1.056, 20.227], ["Si", 1.111, 5.194, 20.2], ["Ti", 4.688, 8.671, 22.369], ["Ti", 2.331, 12.811, 22.369], ["Ti", 0.018, 0.409, 22.358], ["Ti", 2.328, 4.547, 22.358], ["Si", 2.289, 7.267, 22.333], ["Si", 4.648, 11.406, 22.362], ["Si", 2.291, 15.533, 22.335], ["Si", 4.659, 3.15, 22.353], ["Si", 2.371, 10.076, 22.361], ["Si", 0.015, 14.215, 22.332], ["Si", 2.403, 1.805, 22.353], ["Si", 0.013, 5.949, 22.335]]}, "run_times": ["r²SCAN relaxation of a bulk crystal, in our DFT code (1 atoms): 5 s on 8 vCPUs (AMD EPYC).", "r²SCAN relaxation of a bulk crystal, in our DFT code (6 atoms): 24 s on 16 vCPUs (AMD EPYC).", "r²SCAN relaxation of the bulk crystals on their common plane lattice, in our DFT code (6 atoms): 167 s on 16 vCPUs (Intel Xeon).", "search for the stack's forms with the learned potentials PET-MAD-XS and PET-MAD, 2 runs (110 atoms): 424 to 548 s each on 16 vCPUs (AMD EPYC).", "r²SCAN relaxation of the stack, in our DFT code, 4 runs (110 to 113 atoms): 473 to 1,511 s each on 16 vCPUs (Intel Xeon, Intel Xeon 6975P-C, Intel Xeon Platinum 8488C).", "r²SCAN single point of a strained bulk crystal, in our DFT code (6 atoms): 131 s on 16 vCPUs (Intel Xeon Platinum 8488C).", "r²SCAN single point, in our DFT code (110 atoms): 92 s on one H100.", "r²SCAN relaxation of one of the parted halves, in our DFT code, 2 runs (50 to 60 atoms): 111 to 445 s each on 16 vCPUs (Intel Xeon, Intel Xeon Platinum 8488C).", "r²SCAN single point, in our DFT code, 2 runs (50 to 60 atoms): 1,531 to 2,126 s each on 16 vCPUs (AMD EPYC 9755, Intel Xeon).", "PBEsol relaxation of a bulk crystal, in our DFT code, 2 runs (1 to 6 atoms): 6 to 32 s each on 16 vCPUs (AMD EPYC, Intel Xeon).", "PBEsol single point, in our DFT code, 2 runs (50 to 60 atoms): 192 to 732 s each on 16 vCPUs (Intel Xeon 6975P-C).", "RPBE relaxation of a bulk crystal, in our DFT code, 2 runs (1 to 6 atoms): 7 to 37 s each on 16 vCPUs (AMD EPYC).", "RPBE single point, in our DFT code, 2 runs (50 to 60 atoms): 251 to 830 s each on 16 vCPUs (Intel Xeon, Intel Xeon 6975P-C).", "PBEsol single point, in our DFT code (110 atoms): 348 s on 32 vCPUs (AMD EPYC).", "RPBE single point, in our DFT code (110 atoms): 401 s on 32 vCPUs (AMD EPYC).", "r²SCAN transmission in our DFT code (210 atoms): 96 s on one H100.", "PBEsol transmission in our DFT code (210 atoms): 94 s on one H100.", "LAK transmission in our DFT code (210 atoms): 160 s on one H100.", "PBEsol+SOC transmission in our DFT code (210 atoms): 454 s on one H100."]}